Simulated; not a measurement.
{"formula": "CaAuScS3", "space_group": "Cmcm", "property": "spin–orbit splittings at the band edges", "method": {"name": "r²SCAN with spin–orbit coupling", "program": "dft", "known_error": "In our tests on 11 semiconductors with no atom heavier than tellurium, r²SCAN's split-off energies were typically 5% under the measured ones (in Carrier and Wei, arXiv:cond-mat/0403409), while its gaps are usually too narrow, and its spin splittings have had only one test against measurement (Sakano et al., arXiv:1205.3005)."}, "notes": ["The bands, and so the gap, were made self-consistent with spin–orbit coupling, with no atom moved.", "The crystal has an inversion, which with time reversal keeps every level twofold, so no band's spins are split.", "Coordinates of k are in the reciprocal axes of the conventional cell.", "The remaining notes are on the crystal's structure and ground state.", "The gap in r²SCAN is typically 20 to 30% too narrow, by our tests."], "caution": "The crystal's structure or ground state is in some doubt; see the notes after the results.", "values": {"r²SCAN_gap_without_the_coupling_eV": 1.76, "r²SCAN_gap_with_the_coupling_eV": 1.72, "valence_top_at": "Γ", "conduction_bottom_at": "zone-boundary point k = (0, 1, 0)", "valence_spin_splitting_meV": 0, "valence_spin_splitting_coefficient_α_eV_Å": 0, "conduction_spin_splitting_meV": 0, "conduction_spin_splitting_coefficient_α_eV_Å": 0}, "structure": {"cell": {"a": 3.91, "b": 13.639, "c": 10.021}, "sites": [["Ca", "4c", 0, 0.3088, 0.25], ["Au", "4c", 0, 0.6364, 0.25], ["Sc", "4a", 0, 0, 0], ["S", "4c", 0, 0.9511, 0.25], ["S", "8f", 0, 0.3709, 0.521]], "relaxed_in": "r²SCAN", "starting_structure": "a calculated one from the Open Quantum Materials Database"}, "ground_state": {"method": "r²SCAN", "program": "dft", "energy_above_hull_meV_per_atom": 127, "magnetic_order": "none"}, "notes_on_the_results": {"notes": ["Without the coupling, neither edge is a threefold level that lies clear of the other bands, so no split-off energy is given.", "The remaining notes are on the crystal's structure and ground state.", "The crystal's relaxation moved far from the starting structure."]}, "run_times": {"this_property": ["r²SCAN+SOC single point with band energies (12 atoms, 48 k-points, with a search for the band edges over many further k-points): 14 s on 16 vCPUs (Intel Xeon)."]}}